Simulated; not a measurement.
{"formula": "GaMoO4F", "space_group": "P4/nmm", "property": "spin–orbit splittings at the band edges", "method": {"name": "r²SCAN with spin–orbit coupling", "program": "dft", "known_error": "In our tests on 11 semiconductors with no atom heavier than tellurium, r²SCAN's split-off energies were typically 5% under the measured ones (in Carrier and Wei, arXiv:cond-mat/0403409), while its gaps are usually too narrow, and its spin splittings have had only one test against measurement (Sakano et al., arXiv:1205.3005)."}, "notes": ["The bands, and so the gap, were made self-consistent with spin–orbit coupling, with no atom moved.", "The crystal has an inversion, which with time reversal keeps every level twofold, so no band's spins are split.", "Coordinates of k are in the reciprocal axes of the conventional cell.", "The remaining notes are on the crystal's structure and ground state.", "In a wide-gap oxide of Ti, V, Nb, Ta, Mo or W, the gap in r²SCAN is typically 0 to 15% below the measured edge of absorption, by our tests."], "structure": {"origin_choice": 2, "cell": {"a": 6.774, "c": 3.977}, "sites": [["Ga", "2c", 0.25, 0.25, 0.2578], ["Mo", "2a", 0.75, 0.25, 0], ["O", "8i", 0.25, 0.5345, 0.2478], ["F", "2c", 0.25, 0.25, 0.7467]], "relaxed_in": "r²SCAN", "starting_structure": "a calculated one from the Open Quantum Materials Database"}, "values": {"r²SCAN_gap_without_the_coupling_eV": 3.42, "r²SCAN_gap_with_the_coupling_eV": 3.42, "valence_top_at": "Γ", "conduction_bottom_at": "near k = (0, 0, 0.29)", "valence_spin_splitting_meV": 0, "valence_spin_splitting_coefficient_α_eV_Å": 0, "conduction_spin_splitting_meV": 0, "conduction_spin_splitting_coefficient_α_eV_Å": 0}, "ground_state": {"method": "r²SCAN", "program": "dft", "energy_above_hull_meV_per_atom": 19, "magnetic_order": "none"}, "notes_on_the_results": {"notes": ["Without the coupling, neither edge is a threefold level that lies clear of the other bands, so no split-off energy is given."]}, "run_times": {"this_property": ["r²SCAN+SOC single point with band energies (14 atoms, 48 k-points, with a search for the band edges over many further k-points): 9 s on 16 vCPUs (AMD EPYC)."]}}